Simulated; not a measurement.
{"formula": "Cs2TlCl5", "space_group": "Pnma", "property": "orbital make-up of the electronic states", "method": {"name": "r²SCAN+rVV10, with Löwdin's projections of the states", "program": "our DFT code", "known_error": "In our tests on 61 crystals, our DFT code and VASP agreed within 0.05 eV on a centre and 1 point on a share nine times in ten, but another choice of orbitals often changes a share by 10 to 60% of itself, and typically moves a centre by 0.1 eV, or by 0.3 for an early metal's d and 0.7 for a metal's p."}, "notes": ["Our DFT code projects the states on free atoms' orbitals, made orthogonal by Löwdin's method, and our own script averages over energy, so counts and shares are approximate.", "A shell's centre is the mean energy of the middle 80% of its filled states, over all its element's atoms, and its marks are the means around their 10% and 90% points. Its count includes its share of the bonds, so a formally empty shell has one too.", "Energies are from the valence-band top, and states are counted down to −17 eV. A shell may have gaps between its marks, so its centre is a mean and needn't be a level. Weight in a distant band can pull a mark far out, and the centre too.", "The shares of the highest filled and the lowest empty state are means over any states that are degenerate with them. Those within 0.3 eV can differ, since a flatter band nearby can outweigh that state.", "The rest of the states lies in shells that aren't named, such as most elements' outer s, or in no orbital, as between the atoms. Most metals' empty p shells aren't projected on, so their neighbours' counts and shares take in part of that weight.", "The empty d shell of Cs isn't projected on, so the other atoms' shares take in part of that weight.", "These states are calculated without spin–orbit coupling, which would split Cs 5p and Tl 6p.", "The remaining notes are on the crystal's structure and ground state.", "The gap of a halide in r²SCAN+rVV10 is typically 25 to 35% too narrow, by our tests."], "structure": {"cell": {"a": 9.239, "b": 7.426, "c": 14.923}, "sites": [["Cs", "4c", 0.0319, 0.25, 0.2026], ["Cs", "4c", 0.3245, 0.25, 0.9211], ["Tl", "4c", 0.3107, 0.25, 0.5706], ["Cl", "4a", 0, 0, 0], ["Cl", "4c", 0.1978, 0.25, 0.4144], ["Cl", "4c", 0.4777, 0.25, 0.7033], ["Cl", "8d", 0.1537, 0.5096, 0.6246]], "relaxed_in": "r²SCAN+rVV10", "starting_structure": "a measured one from the Crystallography Open Database"}, "values": {"filled_shells": {"Cs 5p": {"electrons_per_atom": 6.0, "centre_eV": -5.79, "lower_mark_eV": -5.9, "upper_mark_eV": -5.5}, "Tl 6s": {"electrons_per_atom": 1.0, "centre_eV": -5.55, "lower_mark_eV": -12.6, "upper_mark_eV": -4.5}, "Tl 6p": {"electrons_per_atom": 1.4, "centre_eV": null, "lower_mark_eV": null, "upper_mark_eV": -1.5}, "Cl 3p": {"electrons_per_atom": 5.5, "centre_eV": -0.93, "lower_mark_eV": -2.8, "upper_mark_eV": -0.2}}, "shares_within_0.3_eV_of_the_valence_band_top_percent": {"Cl 3p": 97, "the rest": 2}, "shares_within_0.3_eV_of_the_conduction_band_bottom_percent": {"Cl 3p": 48, "Tl 6s": 41, "Tl 6p": 2, "the rest": 9}, "shares_of_the_highest_filled_state_percent": {"Cl 3p": 99, "the rest": 1}, "shares_of_the_lowest_empty_state_percent": {"Cl 3p": 45, "Tl 6s": 38, "Tl 6p": 1, "the rest": 15}}, "ground_state": {"method": "r²SCAN+rVV10", "program": "our DFT code", "energy_above_hull_meV_per_atom": 0, "magnetic_order": "none"}, "notes_on_the_results": {"notes": ["Part of Tl 6p lies far down, among the s bands, which pull its lower mark down to −13.5 eV, and can pull its centre too, which comes out at −6.50 eV, so neither is given as a value.", "The highest energy at which Cs 5p holds most of the states is −5.64 eV, and the next band begins 0.30 eV above that."]}, "run_times": {"this_property": ["Our DFT code, r²SCAN+rVV10 single point with density of states (32 atoms, 36 k-points, 192-point k-mesh for the density of states): 1.8 min on 16 vCPUs (AMD EPYC)."]}}